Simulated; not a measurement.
{"formula": "MgMnP2O7", "space_group": "C2", "property": "phonon spectrum", "method": {"name": "harmonic phonons by finite displacements in r²SCAN+U", "program": "The DFT code for the forces and phonopy 4.13 for the dynamical matrices, with our own scripts for the force constants, their interpolation and the sums", "known_error": "In our tests of r²SCAN on magnetic insulators, mostly with a U, the highest optical frequency at Γ, without any longitudinal shift, was typically 1% from the measured one and at worst 35% (17 crystals), and the entropy, which lacks the spins' part, up to 22% too low (4). Those tests had phonopy's usual interpolation, and not this one, which hasn't been tested against measurement. It's least sure for the softest sound waves, which it can make too stiff or too soft, and so for the displacements, above all in layers, chains or molecules."}, "notes": ["The force constants are from frozen waves at 6 distinct wavevectors, on a superlattice that is at least 9 Å across.", "The LO–TO splitting is from Born charges and ε∞ found by perturbation theory with PBEsol+U, on the crystal as relaxed in PBEsol+U, with a U of 3.9 eV on Mn, so the longitudinal modes and the highest frequency are less sure than the rest.", "The optical frequencies at Γ are without the shift of the longitudinal modes.", "On a superlattice under 10 Å across the displacements may be off by 5% or more, since it has few of the long waves on which they rest.", "The sums over the modes are given whether or not the crystal survives to each temperature, and leave out anharmonicity, thermal expansion and the spins' part.", "An instability between the calculated wavevectors could be missed, as could a weak one to a uniform strain.", "The Debye temperature is that of a Debye spectrum with the same mean frequency, and can lie far from the usual one, which rests on the sound waves.", "Wavevectors q are in the reciprocal axes of the conventional cell. After ≡ comes the shortest equivalent one.", "The remaining notes are on the crystal's structure and ground state.", "In our tests on oxides of divalent Mn or Ni, the gap in r²SCAN with a U was mostly too narrow, by up to 1.8 eV.", "r²SCAN+U can choose the wrong magnetic order, or give one to a crystal that really has none."], "values": {"has_imaginary_modes": false, "highest_frequency_cm-1": 1228, "optical_frequencies_at_gamma_cm-1": [82, 137, 157, 177, 187, 211, 243, 277, 300, 317, 361, 372, 375, 391, 415, 430, 502, 519, 532, 534, 567, 572, 712, 936, 1033, 1071, 1083, 1088, 1121, 1135], "highest_longitudinal_frequency_at_gamma_cm-1": 1218, "frequencies_at_zone_boundary_cm-1": {"q = (1/2, 1/2, 1/2)": [58, 96, 119, 139, 152, 180, 202, 217, 227, 256, 277, 280, 314, 327, 341, 368, 386, 411, 441, 446, 523, 566, 568, 573, 601, 705, 948, 1033, 1083, 1094, 1106, 1142, 1173], "q = (1, 0, 0) ≡ (0, 1, 0)": [62, 123, 137, 144, 171, 187, 194, 200, 232, 246, 256, 290, 308, 319, 357, 391, 396, 425, 440, 478, 517, 523, 535, 555, 606, 730, 954, 1037, 1063, 1079, 1111, 1122, 1204], "q = (1/2, 1/2, 0)": [72, 92, 109, 133, 160, 182, 193, 203, 218, 242, 270, 280, 312, 321, 362, 375, 407, 414, 457, 470, 525, 528, 571, 583, 613, 708, 961, 1037, 1080, 1086, 1118, 1137, 1180], "q = (0, 0, 1/2)": [77, 122, 140, 147, 159, 169, 185, 230, 243, 246, 257, 285, 316, 334, 336, 384, 384, 420, 425, 476, 519, 538, 560, 577, 579, 717, 955, 1031, 1076, 1077, 1102, 1117, 1228], "q = (1, 0, 1/2) ≡ (0, 1, 1/2)": [78, 92, 117, 125, 150, 160, 172, 198, 213, 219, 273, 306, 322, 356, 360, 362, 382, 420, 427, 457, 528, 531, 550, 571, 593, 725, 948, 1032, 1074, 1090, 1123, 1132, 1163]}, "dispersion_cm-1": {"(ζ, 0, 0)": {"ζ = 0": [0, 0, 0, 95, 137, 160, 187, 188, 213, 243, 285, 300, 329, 362, 372, 379, 391, 415, 441, 502, 530, 534, 550, 572, 639, 712, 979, 1033, 1083, 1086, 1121, 1133, 1161], "ζ = 1/2*": [74, 99, 119, 133, 152, 179, 188, 204, 219, 228, 256, 297, 309, 346, 348, 391, 400, 415, 457, 471, 523, 527, 560, 589, 611, 715, 973, 1034, 1075, 1088, 1114, 1147, 1168], "ζ = 1": [62, 123, 137, 144, 171, 187, 194, 200, 232, 246, 256, 290, 308, 319, 357, 391, 396, 425, 440, 478, 517, 523, 535, 555, 606, 730, 954, 1037, 1063, 1079, 1111, 1122, 1204]}, "(0, ζ, 0)": {"ζ = 0": [0, 0, 0, 82, 141, 157, 177, 196, 211, 247, 277, 309, 317, 361, 375, 390, 412, 430, 431, 502, 519, 532, 535, 567, 592, 715, 936, 1040, 1071, 1088, 1106, 1135, 1206], "ζ = 1/2*": [52, 86, 112, 120, 154, 166, 189, 197, 212, 262, 271, 288, 298, 345, 380, 380, 405, 426, 433, 491, 517, 530, 535, 562, 600, 724, 944, 1039, 1070, 1083, 1114, 1122, 1206], "ζ = 1": [62, 123, 137, 144, 171, 187, 194, 200, 232, 246, 256, 290, 308, 319, 357, 391, 396, 425, 440, 478, 517, 523, 535, 555, 606, 730, 954, 1037, 1063, 1079, 1111, 1122, 1204]}, "(0, 0, ζ)": {"ζ = 0": [0, 0, 0, 104, 137, 157, 177, 187, 211, 243, 285, 300, 359, 372, 372, 391, 408, 415, 430, 502, 520, 534, 539, 567, 572, 712, 939, 1033, 1073, 1083, 1121, 1124, 1218], "ζ = 1/4*": [78, 93, 102, 124, 140, 166, 172, 203, 218, 249, 276, 285, 342, 354, 379, 380, 389, 409, 430, 490, 520, 536, 551, 569, 578, 714, 947, 1032, 1075, 1079, 1112, 1120, 1223], "ζ = 1/2": [77, 122, 140, 147, 159, 169, 185, 230, 243, 246, 257, 285, 316, 334, 336, 384, 384, 420, 425, 476, 519, 538, 560, 577, 579, 717, 955, 1031, 1076, 1077, 1102, 1117, 1228]}}, "density_of_states": {"bin_width_cm-1": 100, "percent_of_modes": [5, 16, 14, 15, 9, 14, 1, 3, 0, 3, 9, 8, 1]}, "mean_frequency_cm-1": 496, "mean_frequency_by_element_cm-1": {"Mg": 313, "Mn": 176, "P": 647, "O": 524}, "debye_temperature_of_the_mean_frequency_K": 951, "widest_gap_cm-1": 205, "branch_groups": [{"branches": 20, "range_cm-1": [0, 502], "kinetic_energy_percent": {"O": 60, "Mn": 15, "Mg": 14, "P": 11}}, {"branches": 5, "range_cm-1": [516, 644], "kinetic_energy_percent": {"O": 71, "P": 25}}, {"branches": 1, "range_cm-1": [700, 731], "kinetic_energy_percent": {"P": 57, "O": 42}}, {"branches": 1, "range_cm-1": [936, 998], "kinetic_energy_percent": {"O": 85, "P": 15}}, {"branches": 1, "range_cm-1": [1029, 1040], "kinetic_energy_percent": {"O": 79, "P": 21}}, {"branches": 5, "range_cm-1": [1063, 1228], "kinetic_energy_percent": {"O": 66, "P": 34}}], "zero_point_energy_meV_per_atom": 92.2, "vibrational_free_energy_meV_per_atom": {"50 K": 92, "100 K": 91, "200 K": 84, "298 K": 71, "600 K": -1, "1000 K": -147}, "vibrational_entropy_J_per_K_mol_atoms": {"50 K": 0.9, "100 K": 3.6, "200 K": 10.0, "298 K": 15.8, "600 K": 29.1, "1000 K": 40.7}, "isochoric_heat_capacity_J_per_K_mol_atoms": {"50 K": 2.1, "100 K": 6.2, "200 K": 12.5, "298 K": 16.2, "600 K": 21.5, "1000 K": 23.5}, "isochoric_specific_heat_at_298_K_J_per_g_K": 0.706, "mean_on_site_force_constant_N_per_m": {"Mg": 156, "Mn": 136, "P": 1019, "O": 367}, "rms_displacement_along_one_axis_at_298_K_Å": {"Mg": 0.077, "Mn": 0.097, "P": 0.064, "O": 0.092}, "rms_displacement_along_one_axis_at_0_K_Å": {"Mg": 0.051, "Mn": 0.048, "P": 0.039, "O": 0.058}, "rms_displacement_by_axis_at_298_K_Å": {"Mg": {"a": 0.081, "b": 0.072, "c": 0.08}, "Mn": {"a": 0.111, "b": 0.072, "c": 0.117}, "P": {"a": 0.063, "b": 0.068, "c": 0.062}, "O": {"a": 0.093, "b": 0.092, "c": 0.092}}}, "structure": {"cell": {"a": 6.549, "b": 8.401, "c": 4.522, "beta": 102.93}, "sites": [["Mg", "2a", 0, 0, 0], ["Mn", "2a", 0, 0.3806, 0], ["P", "4c", 0.2156, 0.6793, 0.4088], ["O", "2b", 0, 0.6387, 0.5], ["O", "4c", 0.1258, 0.1858, 0.2889], ["O", "4c", 0.201, 0.8343, 0.2351], ["O", "4c", 0.2448, 0.5359, 0.2141]], "relaxed_in": "r²SCAN+U (U = 1.7 eV on Mn)", "starting_structure": "a calculated one from the Materials Project"}, "ground_state": {"method": "r²SCAN+U", "program": "dft", "energy_above_hull_meV_per_atom": 0, "magnetic_order": "antiferromagnetic"}, "notes_on_the_results": {"notes": ["For the interpolation, each force constant, apart from the dipoles' part, which is summed by Ewald's method, is shared among its pair's periodic images, with weights that fall as the seventh power of their distance, and the shares are then adjusted to meet Born and Huang's conditions of rotational invariance and zero stress. That leaves the modes at the superlattice's own wavevectors as they were calculated.", "The zone's boundary is listed only where a wave doubles the cell. The softest mode there has 74% of its kinetic energy on O and 14% on P. O moves furthest.", "The forces are those of its calculated antiferromagnetic order at 0 K.", "The dispersion's lines are in the reciprocal axes of the conventional cell, and run from Γ up to the wave that doubles the primitive cell. A point with * is interpolated, which is least sure for the lowest branches, and can make a real mode imaginary, or an imaginary one real. At ζ = 0 the longitudinal modes have their shift for that direction. On a superlattice under 10 Å across, a low mode with * can be off by half or more, as one was in our test of HfVGe."]}, "run_times": {"this_property": ["r²SCAN+U single point (22 atoms, 48 k-points, spin-polarised): 38 s on 4 vCPUs (AMD EPYC).", "r²SCAN+U single point, 154 runs (spin-polarised): from 8 s (22 atoms, 48 k-points) to 23 s (44 atoms, 24 k-points) on 16 vCPUs (AMD EPYC), summing to 41 min.", "PBEsol+U single point (22 atoms, 45 k-points, spin-polarised): 20 s on 4 vCPUs (AMD EPYC).", "PBEsol+U single point (22 atoms, 144 k-points, spin-polarised): 15 s on 16 vCPUs (AMD EPYC).", "PBEsol+U relaxation (22 atoms, 45 k-points, spin-polarised, 6 steps): 12 s on 16 vCPUs (AMD EPYC).", "PBEsol+U single point with band energies, 2 runs (22 atoms, 144 k-points, spin-polarised): 15 s (bands at 5 k-points) and 26 s (bands at 89 k-points) on 16 vCPUs (AMD EPYC).", "PBEsol+U DFPT permittivity and Born charges with their ground state (22 atoms, 45 k-points, further k-points of its own for the field's response, spin-polarised): 32 s on 16 vCPUs (AMD EPYC).", "phonopy, phonon spectrum and thermal properties from given force constants (11 atoms): 8 s on 4 vCPUs (Intel Xeon).", "phonopy, phonon spectrum and thermal properties from given force constants (11 atoms): 23 s on 1 vCPU (Intel Xeon).", "phonopy, phonon density of states from given force constants (11 atoms): 9 s on 1 vCPU (Intel Xeon).", "phonopy, phonon dispersion from given force constants (11 atoms): 1 s on 1 vCPU (Intel Xeon).", "Together these used 11 vCPU-hours."]}}